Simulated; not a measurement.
{"fragment": "N(CH3)2", "formula": "C2H6N", "face": "HfN(100)", "about": "Part of a network of reactions for the thermal atomic layer deposition of HfN on itself. The slab was cut from the crystal at rev-vdW-DF2's lattice (a = 4.529 Å), and is 6.9 Å thick, with its lowest 50% of atoms held and Hf and N outermost. In rev-vdW-DF2 it had the lowest surface energy of 6 endings with the film's own formula, of 6 low-index faces that aren't polar, each in its smallest cell. In rev-vdW-DF2's tests of this slab with Cl, CO and an adatom, a finer k-mesh than the energies' moved an energy of adsorption by up to 0.02 eV (1.1%), a wider cell (where the site was the same) by 0.01 eV (0.6%), and more held layers by 0.07 eV (3.0%), where the percentages are of those energies' mean size. Its low work function can bring the program's warning of density in the vacuum, but 7.5 Å more vacuum moved the energies of NH₃, NH₂ and Br by at most 0.001 eV (0.1% of their binding). Vibrations are taken on a rigid slab, so by the reduced mass the stretch of a bond to one of its N, other than H's, can be a quarter or more too low.", "method": "Plane-wave PAW DFT. rev-vdW-DF2 made the structures and vibrations, from starts that learned potentials proposed, and r²SCAN+rVV10, optB88-vdW and RPBE are single points on those structures. optB88-vdW is close kin to rev-vdW-DF2, so their agreement shows little, and RPBE has no dispersion, so it binds large fragments too weakly. A star marks what is adsorbed. Each fragment is alone in its cell on a clean face, where a film that grows is crowded and rough. Energies are electronic, with no zero-point energy unless they say so. The slab is Hf40N40, with its lowest 40 atoms held, in a cell of 1.03 nm² by 25 Å, with a dipole correction. Its k-mesh is 2×2 shifted for structures and 3×3 for energies, which are extrapolated from a Gaussian smearing of 0.2 eV. Each energy had a search for lower electronic states. rev-vdW-DF2's also tested for a magnet, and the other methods have spin only where it found one. Free molecules and solids were relaxed in rev-vdW-DF2 too, in cells and meshes of their own, and each method has one cutoff for them and the slab. Atoms count as bonded within 1.22 times the sum of their covalent radii plus 0.1 Å, and hollows of different stacking aren't told apart. Wavenumbers are with the slab held still, so by the reduced mass the stretch of a bond to one of its atoms is too low, by up to about half where that atom is much the lighter.", "search": "The learned potential PET-MAD relaxed 112 starts, which were made by docking it at random sites. It then tried 64 changes to the lowest. Another learned potential relaxed 144 more starts. DFT relaxed 3 of the proposed structures.", "known_errors": ["Against 9 binding energies of H, O and small molecules on Ru, Rh and Ir, derived from measurements, the mean absolute error was 0.33 eV (29% of the mean size) in rev-vdW-DF2, 0.49 (43%) in r²SCAN+rVV10, 0.33 (29%) in optB88-vdW and 0.29 (25%) in RPBE. In rev-vdW-DF2, all of them were too strong. RPBE's error is mostly that of NH₃ and two alkanes, which it binds too weakly or not at all. In rev-vdW-DF2, 7 differences between them of over 0.2 eV (0.61 on average) were 25% off, and 100% had the right sign. So rev-vdW-DF2 missed our pass mark (0.2 eV and 25%, with differences under 50% off and 85% right in sign). Trends between faces are barely tested. No measured case had a halogen, a precursor or a large ligand, or was on Mo or a compound.", "A random 75 early fragments were searched again, about three times as hard and from another seed. In rev-vdW-DF2 that found a state over 0.1 eV lower (3% of a mean formation energy) in 6 of them, by at most 0.8 eV. The larger ones among them had had about 50 to 65 starts on PET-MAD, where later ones have 112."], "first_starts_that_became_something_else_on_PET-MAD": {"CH3NCH2* + H*": 1}, "formation_energy_eV": {"reaction": "2 CH4(g) + NH3(g) → N(CH3)2* + 2.5 H2(g)", "rev-vdW-DF2": 0.61, "r²SCAN+rVV10": 0.6, "optB88-vdW": 0.42, "RPBE": 1.51, "range": "1.09 eV, 139% of their mean size (0.19 eV without RPBE)", "signs": "agree"}, "in_rev-vdW-DF2": {"bonded": "N to 1 Hf", "bonds_to_the_slab_Å": {"N5–Hf(s)": [2.09]}, "own_bonds_Å": {"C1–H2": 1.11, "C1–H3": 1.11, "C1–H4": 1.11, "C1–N5": 1.45, "N5–C6": 1.45, "C6–H7": 1.11, "C6–H8": 1.11, "C6–H9": 1.11}, "bader_charge_e": -0.64, "bader_charges_e": {"C1": 0.36, "H2": -0.06, "H3": -0.02, "H4": -0.02, "N5": -1.17, "C6": 0.36, "H7": -0.06, "H8": -0.02, "H9": -0.02}, "work_function_eV": {"clean": 2.87, "with_it": 2.93}, "d_band_centre_of_the_bonded_atoms_when_clean_eV": 1.44, "largest_move_of_a_slab_atom_Å": 0.29, "wavenumbers_cm-1": "45 60 76 86 177 208 262 278 490 944 1033 1055 1107 1143 1210 1375 1387 1393 1399 1430 1445 2813 2822 2839 2850 2893 2896", "poses_and_their_eV_above_it_on_the_structures_mesh": [["N to 1 Hf", 0.0], ["N to 1 Hf", 0.07], ["N to 2 Hf", 0.19]], "structure_Å": "C1 0.00 0.00 3.06; H2 -0.24 0.88 2.44; H3 0.80 0.32 3.77; H4 -0.91 -0.23 3.67; N5 0.41 -1.11 2.24; C6 0.77 -2.25 3.06; H7 1.13 -3.09 2.44; H8 1.58 -2.01 3.78; H9 -0.09 -2.63 3.66; Hf(s) 0.41 -1.11 0.15"}, "run_times": ["a search for a fragment's poses with the learned potential PET-MAD (89 atoms): 478 s on 16 vCPUs (AMD EPYC).", "relaxations with a learned potential, and not DFT (89 atoms): 12 s on one shared H100.", "rev-vdW-DF2 relaxation of a slab, 4 runs (80 to 89 atoms): 41 to 291 s each on 16 vCPUs (AMD EPYC, Intel Xeon).", "rev-vdW-DF2 single point on a slab, with a search for lower electronic states, 3 runs (80 to 89 atoms): 50 to 641 s each on 16 vCPUs (AMD EPYC, Intel Xeon).", "r²SCAN+rVV10 single point on a slab, with a search for lower electronic states, 2 runs (80 to 89 atoms): 185 to 210 s each on 16 vCPUs (AMD EPYC).", "optB88-vdW single point on a slab, with a search for lower electronic states, 2 runs (80 to 89 atoms): 68 to 158 s each on 16 vCPUs (AMD EPYC, Intel Xeon).", "RPBE single point on a slab, with a search for lower electronic states, 2 runs (80 to 89 atoms): 60 to 70 s each on 16 vCPUs (AMD EPYC).", "rev-vdW-DF2 force constants of an adsorbate by finite differences in the DFT code, 2 runs (89 atoms): 431 to 907 s each on 16 vCPUs (AMD EPYC)."]}